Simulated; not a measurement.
{"formula": "Ba4Ag3Ge20", "space_group": "Pm-3n", "property": "sound speeds, the Debye temperature, and rough estimates of the thermal conductivity", "method": {"name": "Christoffel's equation for sound, starting from the crystal as relaxed in revPBE+D3", "program": "dft", "run_in": "revPBE+D3", "by_quantity": ["Debye temperature, longitudinal speed of sound, transverse speed of sound: revPBE+D3, from the elastic constants"], "in_general": "The elastic constants, from strained cells in the ground state's own method, give the speeds and the Debye temperature. Cahill's model gives the conductivity of a glass, and Slack's formula a rough one for the crystal, with no scattering calculated and the anharmonicity guessed from Poisson's ratio. In our test on 51 measured crystals, with r²SCAN's elastic constants, Slack's was typically off by a factor of 2.6, either way. The ground state's own program gives the stresses. Our own scripts fit the elastic constants to them, and apply the published formulas."}, "caution": "Some of these results are doubtful; see the notes after them.", "values": {"longitudinal_sound_speed_of_a_polycrystal_in_km/s": 3.85, "shear_sound_speed_of_a_polycrystal_in_km/s": 1.95, "Debye_mean_of_the_sound_speeds_in_km/s": 2.18, "highest_sound_speed_in_any_direction_in_km/s": 4.0, "lowest_sound_speed_in_any_direction_in_km/s": 1.67, "acoustic_impedance_of_a_polycrystal_in_MRayl": 23.4, "Debye_temperature_from_the_elastic_constants_in_K": 226, "least_lattice_thermal_conductivity_at_300_K_by_Cahill's_model_in_W/(m_K)": 0.5, "lattice_thermal_conductivity_at_300_K_by_Slack's_formula_in_W/(m_K)": null}, "structure": {"cell": {"a": 10.827}, "sites": [["Ba", "2a", 0, 0, 0], ["Ba", "6c", 0.25, 0, 0.5], ["Ag", "6d", 0.25, 0.5, 0], ["Ge", "16i", 0.183, 0.183, 0.183], ["Ge", "24k", 0, 0.1152, 0.3079]], "relaxed_in": "revPBE+D3", "starting_structure": "a calculated one from the Materials Project"}, "notes_on_the_results": {"notes": ["Sound, from the elastic constants by the DFT code's revPBE+D3: in a polycrystal 3.85 km/s lengthwise and 1.95 in shear, from a bulk modulus of 59.2 GPa, a shear modulus of 23.1 GPa and a density of 6.08 g/cm³. Its acoustic impedance is 23.4 MRayl.", "The three waves' speeds in km/s are 3.67, 2.16 and 2.16 along a. Over all directions they range from 1.67 to 4.00.", "Debye temperature: 226 K, from a mean speed of 2.18 km/s, which is over the single crystal's directions and weights the slowest waves most.", "Cahill's model gives 0.50 W/(m K) at 300 K for the conductivity that its lattice would have as a glass, which is roughly the least that it could have.", "In revPBE+D3 it is a metal, whose electrons carry and scatter heat, so Slack's estimate is left out.", "A strain moves atoms by up to 0.11 Å, so a constant may depend on the strain's size."]}, "run_times": {"this_calculation": ["revPBE+D3 relaxation in a fixed cell for the elastic constants (54 atoms, 7×7×7 k-mesh, 7 steps): 22 min on 32 vCPUs (Intel Xeon).", "revPBE+D3 relaxation in a fixed cell for the elastic constants, 6 runs (54 atoms, 7×7×7 k-mesh): from 2.3 min (2 steps) to 2.5 h (8 steps) on 16 vCPUs, summing to 4.6 h.", "revPBE+D3 single point for the elastic constants (54 atoms, 7×7×7 k-mesh): 2.1 min on 16 vCPUs (Intel Xeon).", "Together these used 85 vCPU-hours."]}}